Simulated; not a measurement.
{"formula": "V2IrC", "space_group": "P6_3/mmc", "property": "orbital make-up of the electronic states", "method": {"name": "r²SCAN, with Löwdin's projections of the states", "program": "our DFT code", "known_error": "In our tests on 61 crystals, our DFT code and VASP agreed within 0.05 eV on a centre and 1 point on a share nine times in ten, but another choice of orbitals often changes a share by 10 to 60% of itself, and typically moves a centre by 0.1 eV, or by 0.3 for an early metal's d and 0.7 for a metal's p."}, "notes": ["Our DFT code projects the states on free atoms' orbitals, made orthogonal by Löwdin's method, and our own script averages over energy, so counts and shares are approximate.", "A shell's centre is the mean energy of the middle 80% of its filled states, over all its element's atoms, and its marks are the means around their 10% and 90% points. Its count includes its share of the bonds, so a formally empty shell has one too.", "Energies are from the Fermi level, and states are counted down to −12 eV, or −17 for V 3d and C 2p. A shell may have gaps between its marks, so its centre is a mean and needn't be a level. Weight in a distant band can pull a mark far out, and the centre too.", "Densities of states are of both spins, and are converged to about 5%, except beside narrow peaks and in dips. Those at the Fermi level are averaged over about 0.1 eV, so beside a steep edge they take in its tail.", "The rest of the states lies in shells that aren't named, such as most elements' outer s, or in no orbital, as between the atoms. Most metals' empty p shells aren't projected on, so their neighbours' counts and shares take in part of that weight.", "These states are calculated without spin–orbit coupling, which would split Ir 5d."], "values": {"filled_shells": {"V 3d": {"electrons_per_atom": 3.9, "centre_eV": -2.9, "lower_mark_eV": -6.7, "upper_mark_eV": -0.4}, "Ir 5d": {"electrons_per_atom": 7.8, "centre_eV": -3.46, "lower_mark_eV": -5.5, "upper_mark_eV": -1.3}, "C 2p": {"electrons_per_atom": 3.3, "centre_eV": -4.79, "lower_mark_eV": -6.5, "upper_mark_eV": -3.1}}, "states_at_the_fermi_level_per_eV_per_atom": 0.62, "mean_states_per_eV_per_atom_in_ranges_from_the_fermi_level": {"−1.5 to 0 eV": 0.65, "−0.3 to 0 eV": 0.57, "0 to 0.3 eV": 0.55, "0 to 1.5 eV": 0.84}, "shares_at_the_fermi_level_percent": {"V 3d": 71, "Ir 5d": 22, "C 2p": 2, "the rest": 5}, "states_at_the_fermi_level_per_eV_per_atom_of_its_element": {"V 3d": 0.87, "Ir 5d": 0.54, "C 2p": 0.051}}, "structure": {"cell": {"a": 2.842, "c": 13.015}, "sites": [["V", "4f", "1/3", "2/3", 0.5873], ["Ir", "2c", "1/3", "2/3", 0.25], ["C", "2a", 0, 0, 0]], "relaxed_in": "r²SCAN", "starting_structure": "a calculated one, made by putting other elements into a structure from the Materials Project or the Crystallography Open Database and relaxing it with the learned potential PET-OMat"}, "ground_state": {"method": "r²SCAN", "program": "our DFT code", "energy_above_hull_meV_per_atom": 10, "magnetic_order": "none"}, "notes_on_the_results": {"notes": ["Within 1.5 eV of the Fermi level the density of states, per eV and atom and averaged over about 0.1 eV, is highest (1.46) at +1.35 eV. Within 1.5 eV of the Fermi level it is lowest (0.40) at −1.00 eV."]}, "run_times": {"this_property": ["Our DFT code, r²SCAN single point with density of states (8 atoms, 588 k-points, 3,380-point k-mesh for the density of states): 23 s on 4 vCPUs (AMD EPYC)."]}}